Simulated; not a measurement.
{"formula": "NiV2O6", "space_group": "P-1", "property": "magnetic ordering temperature, exchange couplings and magnons", "method": {"name": "r²SCAN+U (U = 2.4 eV on Ni and 1 eV on V) fit to collinear orders' energies, with a classical Monte Carlo", "program": "The DFT code and UppASD 6.0.2", "known_error": "On oxides and fluorides with a U it was mostly too low, and came within a quarter of the measured ordering temperature for 7 of 9 in our first test but only 1 of 11 in a second, where it gave 0.1 to 2 times the measured one, and it was far too high for a ferromagnetic iodide."}, "notes": ["These values belong to the calculated collinear order, which may well not be the real one, and another order would have others.", "The couplings are from the energies of collinear orders, with the relaxed crystal held. 20 runs were made, in cells of up to 54 atoms. The k-meshes have 16 to 36 points.", "The model leaves out anisotropy, which can hold a collinear order against a small gain.", "The Curie–Weiss temperature is much rougher than an ordering temperature, and can have the wrong sign where couplings compete.", "A coupling's neighbours are the number of such pairs that an atom of its first site has, on average.", "With the same couplings, quantum spins S would have mean-field and Curie–Weiss temperatures (S + 1)/S times as large as these classical ones.", "With a U the couplings and magnons may still be too strong. Classical spins order too low, which can hide that in the temperature.", "An element's sites are numbered as they come in the structure.", "The remaining notes are on the crystal's structure and ground state.", "In our tests on oxides of divalent Mn or Ni, the gap in r²SCAN with a U was mostly too narrow, by up to 1.8 eV.", "r²SCAN+U can choose the wrong magnetic order, or give one to a crystal that really has none."], "caution": "Some of these results are doubtful; see the notes after them.", "values": {"curie_temperature_K": null, "mean_field_temperature_K": null, "curie_weiss_temperature_K": 11, "model_keeps_the_order": false, "magnon_bandwidth_meV": null, "mean_spins_with_what_they_induce_μB": {"Ni1": 2.0, "Ni2": 2.0}, "chief_couplings": [{"pair": "Ni2–Ni2", "distance_Å": 2.9, "neighbours": 1, "J_meV": -0.35}, {"pair": "Ni2–Ni2", "distance_Å": 4.79, "neighbours": 2, "J_meV": 0.39}, {"pair": "Ni2–Ni2", "distance_Å": 5.56, "neighbours": 1, "J_meV": 0.62}, {"pair": "Ni2–Ni2", "distance_Å": 5.9, "neighbours": 1, "J_meV": -0.69}, {"pair": "Ni1–Ni2", "distance_Å": 2.95, "neighbours": 2, "J_meV": 1.63}, {"pair": "Ni1–Ni2", "distance_Å": 5.59, "neighbours": 2, "J_meV": 0.41}, {"pair": "Ni1–Ni2", "distance_Å": 5.85, "neighbours": 2, "J_meV": -0.49}, {"pair": "Ni1–Ni1", "distance_Å": 4.79, "neighbours": 2, "J_meV": 0.82}, {"pair": "Ni1–Ni1", "distance_Å": 7.14, "neighbours": 2, "J_meV": -0.08}]}, "structure": {"cell": {"a": 4.793, "b": 7.142, "c": 8.793, "alpha": 102.13, "beta": 90.19, "gamma": 94.42}, "sites": [["Ni", "1a", 0, 0, 0], ["Ni", "2i", 0.0082, 0.0132, 0.6671], ["V", "2i", 0.1176, 0.5828, 0.7632], ["V", "2i", 0.4527, 0.7151, 0.107], ["V", "2i", 0.4545, 0.7145, 0.4688], ["O", "2i", 0.1109, 0.8236, 0.8013], ["O", "2i", 0.1699, 0.8476, 0.1402], ["O", "2i", 0.1691, 0.8458, 0.4807], ["O", "2i", 0.2079, 0.5252, 0.2541], ["O", "2i", 0.2948, 0.5237, 0.5852], ["O", "2i", 0.2946, 0.526, 0.9225], ["O", "2i", 0.3442, 0.1662, 0.3914], ["O", "2i", 0.3458, 0.1648, 0.9912], ["O", "2i", 0.3655, 0.2114, 0.7002]], "relaxed_in": "r²SCAN+U (U = 2.4 eV on Ni and 1 eV on V)", "starting_structure": "a measured one from the Crystallography Open Database"}, "measured": ["The measured magnetic order is antiferromagnetic, at low temperature (quoted by Peña et al., arXiv:2008.10629, 2020).", "The measured Néel temperature is 16.4 K (quoted by Peña et al., arXiv:2008.10629, 2020).", "The measured Weiss temperature is 6.8 K, from a Curie–Weiss fit, on a polycrystal (Hsu et al., Crystals, 2025).", "A real order can be non-collinear, or repeat over a longer distance than any of the few arrangements that are calculated.", "A measured Weiss temperature is the intercept of a fit, and depends on the range that is fitted and on the crystal field as well as on the exchange."], "ground_state": {"method": "r²SCAN+U", "program": "dft", "energy_above_hull_meV_per_atom": 0, "magnetic_order": "ferromagnetic", "kind_of_order_is_decided_in_this_method": false}, "notes_on_the_results": {"notes": ["They are fitted to E = −Σ J e·e over pairs of unit vectors, so a positive J favours parallel spins. There are 12 couplings, out to 7.3 Å, which take in those of longer bonds. Of the couplings, 3 are too small to tell from none, and taken as none. The fit has no separate term for 2 bonds within that reach. The fit misses the energies by 0.03 meV per spin, where those energies span 3.5 meV per spin. One of the orders lies 0.55 meV per spin below the calculated order.", "All of one atom's couplings add up to: Ni1 +4.56, Ni2 +1.90 meV.", "Cooled in UppASD, the model ends in another collinear order, 0.54 meV per spin below this order. That gain is 27.8% of the cooled state's energy. In that state the Ni2–Ni2 pairs at 5.56 Å that are parallel in this order have a mean cosine of −1.00, and the Ni1–Ni2 pairs at 5.85 Å that are parallel in this order have a mean cosine of −1.00.", "In a classical Monte Carlo (UppASD) the cooled state orders at 8.4 K, against 18 K in mean field. Since that state isn't the collinear order that was calculated, neither of its temperatures is given as a value. Its layers or chains are hardly coupled, or their couplings cancel, and a lone layer or chain of such spins never quite orders. So the Monte Carlo's figure is only an estimate: the temperature at which the order spreads across the finite sample that was simulated, or across one of its layers. Whether and where the real crystal orders would depend on its anisotropy and on quantum fluctuations, which are left out.", "The remaining notes are on the crystal's structure and ground state.", "The magnetic order is undecided, since the lowest states are too close to rank with confidence.", "The gap depends on the order: in r²SCAN+U and on the same k-points, another state, with opposed spins and no net moment, has a gap that is 0.09 eV wider."]}, "run_times": {"this_property": ["r²SCAN+U single point, 20 runs (spin-polarised): from 18 s (27 atoms, 36 k-points) to 3.8 min (54 atoms, 3×3×3 k-mesh) on 16 vCPUs, summing to 24 min.", "UppASD, classical Heisenberg Monte Carlo temperature scan with the model's ground state (3 spins and 13 couplings per cell, supercells of some thousands of spins): 30 s on 16 vCPUs (AMD EPYC).", "Together these used 6.6 vCPU-hours."]}}